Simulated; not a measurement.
{"formula": "KZn(O2)Cl3", "space_group": "P2_1/c", "property": "relaxed structure and formation energy", "method": {"name": "r²SCAN+rVV10", "program": "dft", "known_error": "On compounds with a large volume per atom in our tests, it missed measured formation enthalpies by 0.06 eV per atom and volumes by 1.7% on average. Its competing phases and elements may have used any of our builds. Put on one zero, their energies agreed within 0.13 meV per atom in nine of ten, but about one magnetic run in fifty ended in another state."}, "notes": ["DFT took every step of the relaxation. No distortion of lower symmetry was looked for, except any that an order of spins or orbitals brings, so the crystal may be unstable against one.", "The hull is built from a list of measured and predicted phases of these elements, in the same method. Most of those were relaxed by a learned potential and then loosely by DFT, which in a few left the potential's cell as it was.", "A label such as Cl1 counts that element's sites, in the structure's order.", "The formation energy is relative to bcc K, hcp Zn, Cl₂ molecules and O₂ molecules.", "Our list of phases has no other structure of this formula, so none was compared.", "Where the moments lie on non-metals, the gap in r²SCAN+rVV10 can be far narrower than a hybrid functional's.", "r²SCAN+rVV10 can choose the wrong magnetic order, or give one to a crystal that really has none."], "caution": "Some of these results are doubtful; see the notes after them.", "values": {"formation_energy_eV_per_atom": -1.279, "energy_above_hull_meV_per_atom": 29, "cohesive_energy_eV_per_atom": 3.03, "band_gap_eV": 2.95, "gap_is_direct": false, "least_direct_gap_eV": 3.19, "density_g_per_cm3": 2.28, "volume_Å3_per_atom": 25.23, "magnetic_order": "ferromagnetic", "kind_of_order_is_decided_in_this_method": false, "net_moment_μB_per_formula_unit": 2.0, "dimensions_of_bonding": 3, "is_polar": false, "nearest_neighbours_Å": {"O–O": 1.21, "Zn–Cl": 2.19, "K–Cl": 3.04}, "neighbours": {"K": "6 Cl at 3.04 to 3.46 Å and 1 O at 3.11 Å [1 more O at 3.59 Å]", "Zn": "4 Cl (1 at 2.19, 1 at 2.20 and 2 at 2.37 Å) [ZnCl₄ tetrahedron, angles 92 to 125°]", "Cl1 and Cl2": "1 Zn at 2.19 to 2.20 Å and 2 K at 3.04 to 3.11 Å", "Cl3": "2 Zn at 2.37 Å (88° apart) and 2 K at 3.20 and 3.46 Å", "O1": "1 O at 1.21 Å and 1 K at 3.11 Å", "O2": "1 O at 1.21 Å"}, "shortest_distances_of_other_pairs_Å": {"Zn–Zn": 3.31, "K–Zn": 3.81}, "lowest_mixture_of_other_formulas": [{"formula": "K2ZnCl4", "space_group": "Pna2_1", "share_of_atoms": 0.5, "formation_energy_eV_per_atom": -1.967}, {"formula": "O2", "space_group": "C2/m", "share_of_atoms": 0.286, "formation_energy_eV_per_atom": -0.068, "structure_is_from": "the Materials Project"}, {"formula": "ZnCl2", "space_group": "P4_2/nmc", "share_of_atoms": 0.214, "formation_energy_eV_per_atom": -1.424, "structure_is_from": "the Materials Project"}], "energy_above_that_mixture_meV_per_atom": 29}, "structure": {"cell": {"a": 6.143, "b": 10.559, "c": 11.043, "beta": 99.45}, "sites": [["K", "4e", 0.0901, 0.1764, 0.3279], ["Zn", "4e", 0.4785, 0.6065, 0.889], ["Cl", "4e", 0.2016, 0.5908, 0.7365], ["Cl", "4e", 0.2634, 0.2525, 0.5947], ["Cl", "4e", 0.3611, 0.5978, 0.0827], ["O", "4e", 0.2441, 0.5853, 0.3976], ["O", "4e", 0.3312, 0.0147, 0.8833]], "relaxed_in": "r²SCAN+rVV10", "before_relaxation": {"source": "a calculated one from the Alexandria database", "space_group": "P2_1/c", "cell": {"a": 6.241, "b": 11.225, "c": 11.571, "beta": 98.06}, "sites": [["K", "4e", 0.0936, 0.1808, 0.3175], ["Zn", "4e", 0.478, 0.6049, 0.8976], ["Cl", "4e", 0.2048, 0.5925, 0.7524], ["Cl", "4e", 0.2675, 0.2454, 0.5843], ["Cl", "4e", 0.3605, 0.5895, 0.0852], ["O", "4e", 0.2414, 0.5745, 0.4013], ["O", "4e", 0.3265, 0.0233, 0.8919]]}}, "notes_on_the_results": {"notes": ["The lowest orders that were compared lie within 1 meV per magnetic atom of each other, so in this method the crystal would order only below about 10 K, if at all, unless other pairs of spins couple more strongly.", "Through its 4 Cl, Zn shares an edge with 1 Zn. That count leaves out K and O.", "The magnetic order is undecided, since the lowest states are too close to rank with confidence.", "The gap depends on the order: in r²SCAN+rVV10 and on the same k-points, another state, with opposed spins and no net moment, has a gap that is 0.06 eV wider.", "The band gap runs from the top of the valence bands at Γ in the majority spin to the bottom of the conduction bands at the zone-boundary point k = (0.5, 0, 0) in the other. The least direct gap within one spin lies at the zone-boundary point k = (0.5, 0, 0). Here k is in the reciprocal axes of the conventional cell."]}, "run_times": {"relaxation_and_ground_state": ["The learned potential PET-MAD, first guess at the structure, which DFT may not use (28 atoms): 22 s on 4 vCPUs (Intel Xeon).", "r²SCAN+rVV10 single point, 36 runs (spin-polarised): from 7 s (28 atoms, 12 k-points, light settings) to 77 s (28 atoms, 60 k-points) on 16 vCPUs (Intel Xeon), summing to 13 min.", "r²SCAN+rVV10 single point, 2 runs (28 atoms, 12 k-points, light settings): 19 to 22 s each on 4 vCPUs (Intel Xeon).", "r²SCAN+rVV10 relaxation, 7 runs (28 atoms, spin-polarised): from 14 s (16 k-points, 2 steps) to 2.5 min (16 k-points, 11 steps) on 16 vCPUs (Intel Xeon), summing to 6.4 min.", "r²SCAN+rVV10 single point, 2 runs (28 atoms, spin-polarised, light settings): 27 s (12 k-points) and 42 s (36 k-points) on 16 vCPUs (Intel Xeon).", "r²SCAN+rVV10 single point with band energies, 2 runs (28 atoms, 60 k-points, spin-polarised): 79 s (bands at 38 k-points) and 80 s (bands at 64 k-points) on 16 vCPUs (Intel Xeon).", "Together these used 6.3 vCPU-hours."]}}